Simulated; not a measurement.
{"material": "amorphous Sr₀.₈Dy₀.₂O₁.₁ on GaN", "family": "amorphous insulators on GaN and silicon carbide", "design": {"channel": "GaN", "host": "Sr", "guest": "Dy", "share": 0.2, "nitrogen": 0}, "what": "one cell of amorphous Sr₀.₈Dy₀.₂O₁.₁", "formula": "Dy10Sr40O55", "method": "Quenched from the melt with the learned potential PET-MAD, which also gave the vibrations, and relaxed with its cell in r²SCAN (our DFT code). The gap with vibrations is from one snapshot, so its difference from the gap at rest is noisy. A gap is at Γ. It passes over one filled level for every 20 anions, and up to as many empty ones that are spread over fewer than ten atoms. Our DFT code is version 0.2.0, and VASP is version 6.6.1, in our patched build r10. PET-MAD gives forces in two ways, as the gradient of its energy and by a quicker direct prediction, which needn't agree with it. This cell was quenched with the gradient, and the glasses in the method's own check against measurements with the direct forces. The optical permittivity is from r²SCAN in VASP.", "check_against_measurements": {"summary": "Barriers for holes were compared with 18 photoemission values from three groups, mostly of simple oxides on GaN. A change of insulator within one group's values was 0.63 eV off, against 1.03 eV for predicting no change, but among the metal oxides alone it was hardly better than predicting no change. Barriers for electrons failed the same check (1.6 eV off, no better than no change), and oxynitrides, the interface's own dipole and the other properties are unchecked.", "properties": {"barrier for holes": {"bar": "missed, with an error in a change of 0.63 eV, where 0.5 was allowed and predicting no change gives 1.03", "least_change_taken_as_resolved": "0.65 eV"}}, "failed": {"barrier for electrons": "an error in a change of 1.63 eV, against a bar of 0.50 and 1.60 for predicting no change"}}, "known_limit": "Against 12 measured cases on GaN and SiC, ten of this method's conduction edges were within about 0.8 eV, as often high as low. MgO's was about 3 eV too low, and that of an oxide of Al and Ti 1.5 eV too high. So a change in the barrier for electrons between insulators was no better than predicting none. Where our DFT code holds a lanthanide's 4f shell in the core, it uses pslibrary's PAW files with an added f projector. That projector was set by agreement with VASP, so a repeat in VASP isn't wholly independent.", "caveats": ["The learned potential treated Dy as Y. DFT has Dy with its 4f shell in the core, so the edges leave out any 4f levels.", "By our own rule, a cell is partly crystallised if its cations' strongest Bragg peak is over half a perfect crystal's. Glassy ones have 0.15 to 0.4 of it, and some lie between.", "The hybrid's gaps of these glasses can miss those of real films by about 2 eV either way. Silica's is 9.9 eV against a measured 8.9 (Afanas'ev and Stesmans, 2000), and MgO's barriers on GaN are 2.3 eV for holes and 0.1 for electrons, against a measured 1.2 and 2.8 (Supardan and colleagues, 2019)."], "quench_ps": 14.1, "partly_crystallised": false, "density_g_cm3": 5.183, "optical_permittivity_zz": 3.47, "gap_ev": {"r2scan": 2.993, "hse06": 3.927, "dielectric_dependent_pbe0": 4.981, "dielectric_dependent_pbe0_with_vibrations": 4.849}, "cations": {"Dy": {"anions_around": 5.7, "median_bond_angstrom": 2.265}, "Sr": {"anions_around": 5.35, "median_bond_angstrom": 2.524}}, "largest_force_left_ev_angstrom": 0.042, "structure_from_learned_potential": {"lattice_angstrom": [[12.54, 0.0, 0.0], [0.0, 12.54, 0.0], [0.0, 0.0, 12.54]], "sites_fractional": [["O", 0.3712, 0.1035, 0.5949], ["Sr", 0.4401, 0.0495, 0.4224], ["O", 0.4223, 0.8222, 0.0259], ["Sr", 0.6466, 0.3146, 0.6942], ["O", 0.8679, 0.8812, 0.9454], ["O", 0.515, 0.6667, 0.5172], ["Sr", 0.7401, 0.1659, 0.4036], ["Sr", 0.8612, 0.4496, 0.4224], ["Sr", 0.0097, 0.1346, 0.0402], ["Sr", 0.7457, 0.0608, 0.8848], ["Dy", 0.1075, 0.6579, 0.7429], ["Dy", 0.4032, 0.6848, 0.129], ["Sr", 0.252, 0.2023, 0.2271], ["O", 0.5205, 0.3749, 0.8607], ["O", 0.2493, 0.4343, 0.8472], ["Sr", 0.2625, 0.9048, 0.6047], ["Sr", 0.8978, 0.646, 0.9534], ["O", 0.9928, 0.7431, 0.097], ["O", 0.4891, 0.3931, 0.5736], ["Sr", 0.5451, 0.908, 0.183], ["O", 0.8577, 0.0109, 0.7286], ["O", 0.155, 0.0207, 0.9855], ["Sr", 0.5936, 0.5035, 0.4459], ["Dy", 0.5198, 0.2234, 0.9485], ["Sr", 0.1799, 0.1827, 0.5066], ["O", 0.0488, 0.544, 0.62], ["O", 0.6072, 0.2807, 0.1234], ["Sr", 0.7669, 0.378, 0.1583], ["O", 0.8467, 0.2529, 0.279], ["Sr", 0.3378, 0.7679, 0.8455], ["Sr", 0.976, 0.8973, 0.5757], ["Sr", 0.4084, 0.5156, 0.9092], ["O", 0.064, 0.2361, 0.8435], ["Sr", 0.9006, 0.3562, 0.9097], ["O", 0.1727, 0.6983, 0.904], ["O", 0.9881, 0.7799, 0.749], ["O", 0.6378, 0.9004, 0.7754], ["O", 0.1074, 0.2878, 0.1134], ["Sr", 0.4767, 0.4244, 0.152], ["Sr", 0.2334, 0.2794, 0.964], ["Sr", 0.0102, 0.7001, 0.2859], ["O", 0.1062, 0.0377, 0.6163], ["Sr", 0.0673, 0.8527, 0.9502], ["Sr", 0.7336, 0.7335, 0.4376], ["O", 0.2481, 0.3567, 0.5901], ["Sr", 0.1469, 0.5378, 0.9892], ["O", 0.8281, 0.7533, 0.2757], ["Dy", 0.4972, 0.1618, 0.1975], ["O", 0.6875, 0.819, 0.0926], ["O", 0.0102, 0.5265, 0.8505], ["Dy", 0.1289, 0.4609, 0.4905], ["O", 0.7593, 0.5674, 0.53], ["O", 0.0193, 0.3125, 0.5145], ["Sr", 0.4714, 0.032, 0.7511], ["O", 0.5408, 0.5905, 0.0492], ["O", 0.8722, 0.0367, 0.4719], ["O", 0.351, 0.8719, 0.4336], ["O", 0.5576, 0.069, 0.0489], ["O", 0.2791, 0.5598, 0.4597], ["O", 0.4328, 0.487, 0.3224], ["Sr", 0.031, 0.3012, 0.2934], ["O", 0.3682, 0.0288, 0.2138], ["O", 0.7177, 0.492, 0.2989], ["O", 0.3151, 0.5334, 0.087], ["Sr", 0.597, 0.7789, 0.9321], ["O", 0.5131, 0.7275, 0.2632], ["Sr", 0.3746, 0.5722, 0.6309], ["Sr", 0.23, 0.9022, 0.2891], ["Sr", 0.6164, 0.7202, 0.6725], ["Sr", 0.8626, 0.5626, 0.6893], ["O", 0.7832, 0.8208, 0.5971], ["O", 0.9024, 0.0094, 0.1773], ["Dy", 0.3937, 0.7032, 0.3953], ["Sr", 0.2337, 0.5209, 0.2665], ["O", 0.8026, 0.5054, 0.0249], ["Dy", 0.8254, 0.8412, 0.779], ["O", 0.2533, 0.7191, 0.6744], ["Dy", 0.3716, 0.3705, 0.4377], ["O", 0.7426, 0.2011, 0.5822], ["O", 0.116, 0.1106, 0.3293], ["O", 0.607, 0.0629, 0.3015], ["Dy", 0.8526, 0.851, 0.1244], ["Sr", 0.7462, 0.1243, 0.1466], ["O", 0.4173, 0.2276, 0.3442], ["Sr", 0.1047, 0.3863, 0.7331], ["O", 0.0533, 0.8675, 0.3803], ["Sr", 0.7177, 0.0071, 0.611], ["O", 0.3665, 0.1642, 0.8673], ["O", 0.0338, 0.5089, 0.343], ["Sr", 0.6622, 0.5121, 0.8939], ["O", 0.3135, 0.9395, 0.7923], ["Sr", 0.3476, 0.0075, 0.0077], ["O", 0.2135, 0.3461, 0.3599], ["O", 0.603, 0.1599, 0.8067], ["O", 0.7834, 0.4133, 0.7761], ["Sr", 0.1768, 0.0777, 0.7963], ["Sr", 0.3836, 0.2882, 0.7069], ["Dy", 0.9757, 0.0131, 0.3365], ["O", 0.8303, 0.196, 0.9962], ["O", 0.2759, 0.7143, 0.2529], ["O", 0.4872, 0.6492, 0.795], ["Sr", 0.682, 0.6414, 0.1805], ["O", 0.7515, 0.6793, 0.8206], ["O", 0.3859, 0.2529, 0.0859], ["Sr", 0.9295, 0.169, 0.6275]]}, "structure_after_r2scan": {"lattice_angstrom": [[12.507, 0.177, -0.323], [0.177, 12.384, 0.294], [-0.323, 0.294, 12.449]], "sites_fractional": [["O", 0.3706, 0.105, 0.5875], ["Sr", 0.4404, 0.0495, 0.4221], ["O", 0.4276, 0.8119, 0.0366], ["Sr", 0.6474, 0.3193, 0.6936], ["O", 0.8641, 0.8676, 0.9449], ["O", 0.5047, 0.6569, 0.5351], ["Sr", 0.7298, 0.2161, 0.3786], ["Sr", 0.8737, 0.4679, 0.4338], ["Sr", 0.0097, 0.1351, 0.0635], ["Sr", 0.7519, 0.0639, 0.8726], ["Dy", 0.0992, 0.6559, 0.7416], ["Dy", 0.4195, 0.6714, 0.1463], ["Sr", 0.2572, 0.2182, 0.2235], ["O", 0.5214, 0.374, 0.8579], ["O", 0.2476, 0.4388, 0.8481], ["Sr", 0.2559, 0.9032, 0.6032], ["Sr", 0.902, 0.6447, 0.9499], ["O", 0.9966, 0.7294, 0.1084], ["O", 0.4903, 0.3967, 0.5757], ["Sr", 0.5473, 0.895, 0.1923], ["O", 0.8512, 0.0177, 0.7198], ["O", 0.1539, 0.0228, 0.9972], ["Sr", 0.5961, 0.507, 0.4493], ["Dy", 0.5192, 0.2194, 0.9495], ["Sr", 0.1817, 0.1854, 0.5051], ["O", 0.0402, 0.5483, 0.6071], ["O", 0.6169, 0.2621, 0.1237], ["Sr", 0.7813, 0.3488, 0.1391], ["O", 0.8759, 0.202, 0.2549], ["Sr", 0.3271, 0.7584, 0.8576], ["Sr", 0.9683, 0.9036, 0.5684], ["Sr", 0.4105, 0.5071, 0.9243], ["O", 0.06, 0.2371, 0.8328], ["Sr", 0.9098, 0.3527, 0.9011], ["O", 0.1547, 0.6985, 0.9057], ["O", 0.9684, 0.7693, 0.7308], ["O", 0.6328, 0.906, 0.7795], ["O", 0.1054, 0.3089, 0.1014], ["Sr", 0.4881, 0.4096, 0.1733], ["Sr", 0.2307, 0.2714, 0.9563], ["Sr", 0.0193, 0.7103, 0.3064], ["O", 0.1023, 0.0411, 0.6158], ["Sr", 0.0656, 0.8506, 0.972], ["Sr", 0.7151, 0.7536, 0.4252], ["O", 0.2507, 0.3576, 0.5901], ["Sr", 0.1465, 0.5248, 0.9921], ["O", 0.8332, 0.7322, 0.2838], ["Dy", 0.4998, 0.152, 0.1971], ["O", 0.6867, 0.8063, 0.1037], ["O", 0.0081, 0.5223, 0.8435], ["Dy", 0.1335, 0.467, 0.4878], ["O", 0.7568, 0.5849, 0.5155], ["O", 0.0196, 0.3194, 0.5027], ["Sr", 0.4682, 0.028, 0.755], ["O", 0.5483, 0.5727, 0.0679], ["O", 0.8689, 0.0533, 0.4671], ["O", 0.3519, 0.8746, 0.4384], ["O", 0.5511, 0.0564, 0.0527], ["O", 0.2783, 0.5642, 0.4593], ["O", 0.4297, 0.5036, 0.3226], ["Sr", 0.0323, 0.3176, 0.2866], ["O", 0.3687, 0.0334, 0.22], ["O", 0.7237, 0.4289, 0.3081], ["O", 0.3186, 0.5367, 0.092], ["Sr", 0.5977, 0.7801, 0.9374], ["O", 0.5324, 0.7177, 0.2895], ["Sr", 0.3734, 0.5666, 0.6429], ["Sr", 0.2237, 0.9144, 0.288], ["Sr", 0.602, 0.7341, 0.6765], ["Sr", 0.8554, 0.5788, 0.6854], ["O", 0.7593, 0.8354, 0.5905], ["O", 0.9115, 0.9881, 0.1703], ["Dy", 0.392, 0.7027, 0.4022], ["Sr", 0.2295, 0.5353, 0.2609], ["O", 0.8038, 0.5093, 0.0341], ["Dy", 0.8146, 0.8459, 0.7705], ["O", 0.2458, 0.7169, 0.6799], ["Dy", 0.3748, 0.3782, 0.4368], ["O", 0.7415, 0.2263, 0.564], ["O", 0.1207, 0.121, 0.3171], ["O", 0.6139, 0.0553, 0.3123], ["Dy", 0.8547, 0.8333, 0.1279], ["Sr", 0.7439, 0.0945, 0.139], ["O", 0.4355, 0.2463, 0.3335], ["Sr", 0.105, 0.3889, 0.7259], ["O", 0.0526, 0.8853, 0.3883], ["Sr", 0.7153, 0.0279, 0.5819], ["O", 0.3648, 0.1601, 0.8686], ["O", 0.0385, 0.5154, 0.3368], ["Sr", 0.6602, 0.5146, 0.8919], ["O", 0.3103, 0.9352, 0.7975], ["Sr", 0.3499, 1.0, 0.0106], ["O", 0.2164, 0.3507, 0.3576], ["O", 0.5955, 0.1622, 0.8027], ["O", 0.7804, 0.424, 0.774], ["Sr", 0.1652, 0.0708, 0.7999], ["Sr", 0.3913, 0.2826, 0.7064], ["Dy", 0.9679, 0.0407, 0.3301], ["O", 0.8294, 0.1953, 0.9965], ["O", 0.284, 0.7249, 0.2504], ["O", 0.4866, 0.6492, 0.8101], ["Sr", 0.705, 0.6125, 0.1845], ["O", 0.746, 0.6816, 0.8182], ["O", 0.3907, 0.2584, 0.0798], ["Sr", 0.9289, 0.1757, 0.6155]]}, "run_times": ["r²SCAN and HSE06 on the channel's crystal in our DFT code (4 atoms): 11 s on 16 vCPUs (Intel Xeon).", "melt and quench of the insulator on the channel with PET-MAD, 10 runs (282 atoms): 1,209 to 2,496 s each on 16 vCPUs (AMD EPYC).", "r²SCAN relaxation of the stack in our DFT code, 10 runs (372 atoms): 518 to 2,574 s each on 16 vCPUs (Intel Xeon).", "melt, quench and vibrations of the glass with PET-MAD, on its energy's gradient, 6 runs (105 atoms): 2,840 to 3,550 s each on 4 vCPUs (AMD EPYC).", "r²SCAN relaxation of the glass in our DFT code, 6 runs (105 atoms): 132 to 466 s each on 16 vCPUs (AMD EPYC).", "levels of the glass in our DFT code, once with HSE06 and twice with dielectric-dependent PBE0, 6 runs (105 atoms): 317 to 473 s each on 16 vCPUs (AMD EPYC, Intel Xeon)."]}